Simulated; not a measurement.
{"formula": "NaPt3O6", "space_group": "Cmmm", "property": "magnetic ground state among collinear orders", "method": {"name": "r²SCAN", "program": "dft", "known_error": "On oxides and halides that come out as metals without a U in our tests, it told rightly whether a magnet has a net moment or is an antiferromagnet in 25 of 44, and gave moments to 32 of 38 that have no magnetic order. Its competing phases and elements may have used any of our builds. Put on one zero, their energies agreed within 0.13 meV per atom in nine of ten, but about one magnetic run in fifty ended in another state."}, "notes": ["The moments are spins alone, and a site's is that within a sphere whose radius is about 0.4 of its atom's shortest bond.", "A label such as Pt1 counts that element's sites, in the structure's order.", "The values with spin–orbit coupling rest on a further run, with no atom moved and the spins started along c. All the others leave it out.", "Without a U, r²SCAN can turn an insulating oxide or halide with moments into a metal.", "r²SCAN can give a metal moments that are too large, or that the real one lacks, and can choose the wrong order."], "caution": "Some of these results are doubtful; see the notes after them.", "values": {"magnetic_order": "ferromagnetic", "kind_of_order_is_decided_in_this_method": false, "net_moment_μB_per_formula_unit": 0.62, "magnetisation_T": 0.063, "site_moments_μB": {"Pt1": -0.05, "Pt2": 0.11, "O1": 0.19}, "spin_polarisation_at_fermi_level_percent": -51, "with_spin_orbit": {"sizes_of_spin_moments_μB": {"O": {"from": 0.0, "to": 0.18}}, "net_spin_moment_μB_per_formula_unit": 0.7}, "without_it_on_the_same_k_points": {"sizes_of_spin_moments_μB": {"O": {"from": 0.0, "to": 0.2}}, "net_spin_moment_μB_per_formula_unit": 0.8}, "list_of_orders": [{"order": "parallel spins", "energy_meV_per_magnetic_atom": 0}, {"order": "spins opposed in all of the O1–O1 pairs at 3.11 Å", "energy_meV_per_magnetic_atom": 3.1}, {"order": "no moments", "energy_meV_per_magnetic_atom": 13.1}]}, "structure": {"cell": {"a": 7.182, "b": 10.345, "c": 3.112}, "sites": [["Na", "2a", 0, 0, 0], ["Pt", "2b", 0.5, 0, 0], ["Pt", "4f", 0.25, 0.25, 0.5], ["O", "4j", 0, 0.172, 0.5], ["O", "8p", 0.2048, 0.3708, 0]], "relaxed_in": "r²SCAN", "starting_structure": "a calculated one, made by putting other elements into a structure from the Materials Project or the Crystallography Open Database and relaxing it with the learned potential PET-OMat"}, "ground_state": {"method": "r²SCAN", "program": "dft", "energy_above_hull_meV_per_atom": 0}, "notes_on_the_results": {"notes": ["By their coarse meshes of k-points, the list's energies can be several meV off.", "The polarisation is averaged over about 0.1 eV, and is negative since it favours the minority spin.", "The magnetic order is undecided, since the lowest states are too close to rank with confidence. One of them has opposed spins and no net moment, and the values are for another.", "No state is clearly lower than this one, of those found from ten collinear starts. The list's distances and energies, per magnetic atom, are from rougher runs with fewer k-points, on the structure relaxed from parallel spins. With the two compared states relaxed and with the full k-points, the best other state lies 0.4 meV per magnetic atom higher. One rougher run, whose opposed spins are slight within the atomic spheres, ended 0.7 meV per magnetic atom above parallel spins, and isn't counted among the other states. The atoms that count as magnetic here are 2/3 of the Pt.", "Spin–orbit coupling takes the ground state's density of states at the Fermi level from 0.16 to 0.21 per eV per atom."]}}